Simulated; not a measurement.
{"formula": "C10H12Br2O2", "space_group": "P-1", "property": "relaxed structure and formation energy", "method": {"name": "r²SCAN+rVV10", "program": "dft", "known_error": "On molecular and organic crystals with hydrogen in our tests, none with a Hubbard U, it put 14 formation energies 0.1 eV per atom below their measured enthalpies, and made volumes 5% too small, on average. Its competing phases and elements may have used any of our builds. Put on one zero, their energies agreed within 0.13 meV per atom in nine of ten, but about one magnetic run in fifty ended in another state."}, "notes": ["The hull is built from a list of measured and predicted phases of these elements, in the same method. Most of those were relaxed by a learned potential and then loosely by DFT, which in a few left the potential's cell as it was.", "The formation energy leaves out zero-point energy, which matters with so much hydrogen.", "The cohesive energy is relative to free atoms, and not to free molecules.", "An organic compound can lie far above the hull and still keep, since its bonds change only over high barriers.", "The groups are judged by their atoms' distances, and leave out bonds to metals.", "A label such as C1 counts that element's sites, in the structure's order.", "The formation energy is relative to graphite, H₂ molecules, O₂ molecules and solid Br₂.", "Our list of phases has no other structure of this formula, so none was compared.", "In a crystal of molecules, the gap in r²SCAN+rVV10 was typically 35 to 45% narrower than by G₀W₀ in our tests."], "structure": {"cell": {"a": 4.324, "b": 7.615, "c": 16.263, "alpha": 93.35, "beta": 94.62, "gamma": 97.03}, "sites": [["C", "2i", 0.0236, 0.3126, 0.1955], ["C", "2i", 0.0364, 0.7263, 0.4445], ["C", "2i", 0.228, 0.2819, 0.7184], ["C", "2i", 0.2836, 0.45, 0.227], ["C", "2i", 0.3101, 0.332, 0.3685], ["C", "2i", 0.3265, 0.4101, 0.6655], ["C", "2i", 0.3697, 0.2872, 0.7985], ["C", "2i", 0.3657, 0.6804, 0.0382], ["C", "2i", 0.3899, 0.5792, 0.1738], ["C", "2i", 0.4245, 0.4563, 0.3082], ["H", "2i", 0.0626, 0.1481, 0.5533], ["H", "2i", 0.0374, 0.1781, 0.699], ["H", "2i", 0.0899, 0.7601, 0.7576], ["H", "2i", 0.0601, 0.2905, 0.3608], ["H", "2i", 0.1139, 0.6948, 0.5064], ["H", "2i", 0.149, 0.637, 0.8459], ["H", "2i", 0.2344, 0.7374, 0.4066], ["H", "2i", 0.2273, 0.64, 0.98], ["H", "2i", 0.2875, 0.1859, 0.8384], ["H", "2i", 0.3386, 0.8178, 0.0565], ["H", "2i", 0.3841, 0.3807, 0.4319], ["H", "2i", 0.3876, 0.3305, 0.9682], ["O", "2i", 0.1951, 0.4167, 0.5868], ["O", "2i", 0.2439, 0.5626, 0.0962], ["Br", "2i", 0.1732, 0.1213, 0.1244], ["Br", "2i", 0.4842, 0.0988, 0.3575]], "relaxed_in": "r²SCAN+rVV10", "before_relaxation": {"source": "a measured one from the Crystallography Open Database", "space_group": "P-1", "cell": {"a": 4.474, "b": 7.663, "c": 16.463, "alpha": 94.68, "beta": 94.94, "gamma": 98.28}, "sites": [["C", "2i", 0.0247, 0.3159, 0.193], ["C", "2i", 0.0374, 0.7257, 0.4448], ["C", "2i", 0.2204, 0.2837, 0.7174], ["C", "2i", 0.2887, 0.4524, 0.2262], ["C", "2i", 0.3149, 0.3317, 0.3648], ["C", "2i", 0.3227, 0.41, 0.6666], ["C", "2i", 0.3598, 0.288, 0.7965], ["C", "2i", 0.3654, 0.6838, 0.0422], ["C", "2i", 0.3972, 0.5809, 0.1753], ["C", "2i", 0.4275, 0.4579, 0.306], ["H", "2i", 0.0453, 0.1625, 0.5544], ["H", "2i", 0.0545, 0.1938, 0.6981], ["H", "2i", 0.0733, 0.7361, 0.761], ["H", "2i", 0.0905, 0.3069, 0.3566], ["H", "2i", 0.1097, 0.7059, 0.5007], ["H", "2i", 0.1265, 0.6273, 0.8387], ["H", "2i", 0.2067, 0.7315, 0.4106], ["H", "2i", 0.24, 0.6591, 0.9896], ["H", "2i", 0.2888, 0.2012, 0.8312], ["H", "2i", 0.3619, 0.8061, 0.0643], ["H", "2i", 0.374, 0.387, 0.4215], ["H", "2i", 0.4253, 0.3323, 0.9657], ["O", "2i", 0.1946, 0.417, 0.5881], ["O", "2i", 0.2482, 0.5649, 0.0984], ["Br", "2i", 0.1529, 0.1257, 0.1216], ["Br", "2i", 0.4803, 0.1051, 0.3509]]}}, "values": {"formation_energy_eV_per_atom": -0.186, "energy_above_hull_meV_per_atom": 207, "cohesive_energy_eV_per_atom": 4.56, "band_gap_eV": 2.47, "gap_is_direct": true, "least_direct_gap_eV": 2.47, "density_g_per_cm3": 2.04, "volume_Å3_per_atom": 10.16, "magnetic_order": "none", "covalent_groups_of_non_metals_per_formula_unit": {"C10H12Br2O2": 1}, "dimensions_of_bonding": 0, "is_polar": false, "nearest_neighbours_Å": {"C–H": 1.08, "C–O": 1.36, "C–C": 1.39, "C–Br": 2.01}, "neighbours": {"C1 and C5": "2 H at 1.08 Å (110 to 111° apart), 1 C at 1.48 Å and 1 Br at 2.01 to 2.02 Å (C–C–Br 111 to 112°)", "C2 and C8": "3 H at 1.09 to 1.10 Å and 1 O at 1.43 Å", "C3 and C7": "1 H at 1.08 Å and 2 C at 1.39 Å (C–C–C 120°)", "C4 and C10": "3 C at 1.40 to 1.48 Å", "C6 and C9": "1 O at 1.36 Å and 2 C at 1.39 to 1.41 Å", "H1, H2, H3, H4, H5, H6, H7, H8, H9, H10, H11 and H12": "1 C at 1.08 to 1.10 Å", "O1 and O2": "2 C at 1.36 to 1.43 Å (117° apart)", "Br1 and Br2": "1 C at 2.01 to 2.02 Å"}, "lowest_mixture_of_other_formulas": [{"formula": "(H3O)Br", "space_group": "R3m", "share_of_atoms": 0.385, "formation_energy_eV_per_atom": -0.827, "structure_is_from": "the Materials Project"}, {"formula": "C", "share_of_atoms": 0.327}, {"formula": "CH4", "space_group": "I-43m", "share_of_atoms": 0.288, "formation_energy_eV_per_atom": -0.258, "structure_is_from": "the Materials Project"}], "energy_above_that_mixture_meV_per_atom": 207}, "measured": ["Measured at 122 K: a = 4.474 Å, b = 7.663 Å, c = 16.463 Å, α = 94.68°, β = 94.94° and γ = 98.28° (Acta Crystallographica E, 2005; COD 2206667). The relaxed volume is 4.6% smaller. In the measured cell, the relaxed fractional coordinates put every atom but H within 0.13 Å of its measured place, and every H within 0.21 Å. A measured place of H is often rough, above all where it was found with X-rays, which hardly see H and put it too near the atom that it is bonded to."], "notes_on_the_results": {"notes": ["DFT reaches this structure both by itself and after a learned potential has taken the relaxation's first steps. No distortion of lower symmetry was looked for, except any that an order of spins or orbitals brings, so the crystal may be unstable against one.", "The strongest bonds, judged by their lengths, form separate C₁₀H₁₂O₂Br₂ groups, and the shortest contact between those is H–H at 2.18 Å. Between atoms other than H it is C–O at 3.17 Å.", "No moments survive from a start with parallel spins.", "The band gap is direct, at the zone-boundary point k = (0.5, 0, −0.5). The conduction bands are as low at the zone-boundary point k = (0.5, 0, 0), to within 0.01 eV. Here k is in the reciprocal axes of the conventional cell."]}, "run_times": {"relaxation_and_ground_state": ["The learned potential PET-MAD, first guess at the structure, which DFT may not use (52 atoms): 47 s on 4 vCPUs (AMD EPYC).", "r²SCAN+rVV10 single point, 2 runs (52 atoms, 18 k-points, spin-polarised): 9 to 11 s each on 16 vCPUs (AMD EPYC).", "r²SCAN+rVV10 relaxation, 5 runs (52 atoms): from 7 s (18 k-points, 2 steps) to 26 s (18 k-points, 12 steps) on 16 vCPUs (AMD EPYC), summing to 82 s.", "r²SCAN+rVV10 single point with band energies, 3 runs (52 atoms, 18 k-points): from 9 s (bands at 15 k-points) to 20 s (bands at 77 k-points) on 16 vCPUs (AMD EPYC), summing to 47 s.", "Together these used 43 vCPU-minutes."]}}